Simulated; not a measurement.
{"formula": "CsGeP", "space_group": "P6_3mc", "property": "relaxed structure and formation energy", "method": {"name": "r²SCAN+rVV10", "program": "dft"}, "notes": ["A learned potential took the relaxation's first steps, and DFT finished it. No distortion of lower symmetry was looked for, except any that an order of spins or orbitals brings, so the crystal may be unstable against one.", "The hull is built from a list of measured and predicted phases of these elements, in the same method. Most of those were relaxed by a learned potential and then loosely by DFT, which in a few left the potential's cell as it was.", "The formation energy is relative to bcc Cs, diamond Ge and black P (measured enthalpies usually start from red P or else from white P, which lies higher).", "Our list of phases has no other structure of this formula, so none was compared."], "caution": "Some of these results are doubtful; see the notes after them.", "values": {"formation_energy_eV_per_atom": -0.336, "energy_above_hull_meV_per_atom": 109, "cohesive_energy_eV_per_atom": 3.13, "band_gap_eV": 0.42, "gap_is_direct": false, "least_direct_gap_eV": 0.74, "density_g_per_cm3": 4.62, "volume_Å3_per_atom": 28.36, "magnetic_order": "none", "dimensions_of_bonding": 3, "is_polar": true, "nearest_neighbours_Å": {"Ge–P": 2.47, "Cs–P": 3.45}, "neighbours": {"Cs": "3 P at 3.45 Å [CsP₃, with angles of 68°; 1 more P at 4.05 Å]", "Ge": "3 P at 2.47 Å [GeP₃ trigonal pyramid]", "P": "3 Ge at 2.47 Å and 3 Cs at 3.45 Å"}, "shortest_distances_of_other_pairs_Å": {"Cs–Ge": 3.68, "Cs–Cs": 3.83, "Ge–Ge": 3.83}, "lowest_mixture_of_other_formulas": [{"formula": "Cs2GeP2", "space_group": "Ibam", "share_of_atoms": 0.833, "formation_energy_eV_per_atom": -0.534, "structure_is_by_analogy": true}, {"formula": "Ge", "share_of_atoms": 0.167}], "energy_above_that_mixture_meV_per_atom": 109}, "structure": {"cell": {"a": 3.831, "c": 13.389}, "sites": [["Cs", "2b", "1/3", "2/3", 0], ["Ge", "2a", 0, 0, 0.22], ["P", "2b", "1/3", "2/3", 0.3025]], "relaxed_in": "r²SCAN+rVV10", "before_relaxation": {"source": "a guess, made by putting other elements into a structure that a learned potential had relaxed, and scaling its cell", "space_group": "P6_3mc", "cell": {"a": 3.986, "c": 13.069}, "sites": [["Cs", "2b", "1/3", "2/3", 0], ["Ge", "2a", 0, 0, 0.2163], ["P", "2b", "1/3", "2/3", 0.3078]]}}, "notes_on_the_results": {"notes": ["With a gap as narrow as this crystal's, r²SCAN+rVV10 can put the wrong valley lowest, as it does in Ge.", "Through its 3 P, Ge shares corners with 6 Ge (Ge–P–Ge 102°). That count leaves out Cs.", "The strongest bonds, judged by their lengths, form a three-dimensional network only if contacts that aren't among the listed neighbours are counted too, of which the shortest is Cs–Ge at 3.68 Å.", "No moments survive from a start with parallel spins.", "The band gap is indirect, from a point near k = (0.04, 0, 0) to M. The least direct gap lies at Γ. Here k is in the reciprocal axes of the conventional cell.", "In r²SCAN+rVV10, a gap as narrow as this crystal's is often half the real one, or less."], "on_the_method": {"known_error": "On compounds with a large volume per atom in our tests, it missed measured formation enthalpies by 0.06 eV per atom and volumes by 1.7% on average. Its competing phases and elements may have used any of our builds. Put on one zero, their energies agreed within 0.13 meV per atom in nine of ten, but about one magnetic run in fifty ended in another state."}}, "run_times": {"relaxation_and_ground_state": ["The learned potential PET-MAD, first guess at the structure, which DFT may not use (6 atoms): 9 s on 4 vCPUs (AMD EPYC).", "r²SCAN+rVV10 single point, 2 runs (6 atoms): 8 s (300 k-points) and 15 s (72 k-points, spin-polarised) on 4 vCPUs (Intel Xeon).", "r²SCAN+rVV10 relaxation (6 atoms, 192 k-points, 6 steps): 13 s on 4 vCPUs (Intel Xeon).", "r²SCAN+rVV10 single point with band energies, 3 runs (6 atoms, 192 k-points): from 8 s (bands at 14 k-points) to 15 s (bands at 78 k-points) on 4 vCPUs (Intel Xeon), summing to 36 s.", "Together these used 5.4 vCPU-minutes."]}}